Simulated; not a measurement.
{"material": "amorphous SiO₂/largely crystalline HfO₂ with an oxide layer of Bi", "family": "dipole layers between amorphous silica and largely crystalline hafnia", "design": {"dopant": "Bi", "codopant": null, "share": 50}, "added_cations_1e14_per_cm2": {"Bi": 7.26}, "method": "Learned potentials made this structure. NEP89 quenched the two films, and PET-MAD relaxed them, and then, with every mass set to 25 u, melted the middle of the stack at 5000 K, held it at 3200 K for 4.5 ps, cooled it to 1400 K in 9 ps and then to 100 K, and relaxed it. r²SCAN at 500 eV (PAW, Γ point, dipole correction) then relaxed it for up to 12 steps, towards 0.12 eV/Å. Atoms tagged 0 stayed where the potentials put them, and those tagged 2 moved as one body. The undoped stacks' and crystalline oxides' values were calculated beforehand in the DFT code, with the same PAW files. A threshold shift is the vacuum step of a blank, which is the same stack with a layer of HfO₂, less this stack's.", "check_against_measurements": "This method missed its check: for six elements, differences between mean shifts were 0.32 V off, where 0.25 was allowed and predicting no change gives 0.44. That supports a large change's direction, and not its size. The other quantities are unchecked. No measured shift was compared for Bi.", "limits": "There is no silicon channel, gate metal or fixed charge, and the layer was put at the interface by hand. The potentials have no explicit long-range electrostatics. PET-MAD's energies favour large dipoles more than r²SCAN's do, so it probably exaggerates differences between layers. The slab's free faces can set its gap. The melt's height is fixed by an assumed volume for each oxide, which the added thickness mostly repeats.", "note": "This is one small glass. Its step scatters from glass to glass by 0.6 to 1.2 V, depending on the layer, so only the mean of many is a prediction. A state's shares are as the DFT code divides it among the atoms, and another division would give other shares.", "zero_of_the_shifts": "The blank only adds HfO₂ to HfO₂, which should shift nothing, yet its vacuum step lies 0.26 ± 0.05 V from that of the stack with no layer, for an unknown cause. So the zero of these shifts is unsure by about that much, and those from the blank were mostly more negative than the measured ones.", "threshold_shift_of_all_cells_V": {"mean": -0.673, "standard_error": 0.064, "cells": 128, "mean_from_the_stack_with_no_layer": -0.408}, "r2SCAN": {"vacuum_step_hafnia_less_silica_eV": -1.009, "slab_gap_eV": 3.333, "highest_filled_state_shares": {"O": 0.78, "Si": 0.02, "Hf": 0.03, "Bi": 0.17}, "lowest_empty_state_shares": {"O": 0.46, "Si": 0.01, "Hf": 0.03, "Bi": 0.5}, "threshold_shift_V": 0.275, "largest_force_left_eV_per_angstrom": 0.115, "dopants": {"Bi": {"effective_coordination_number": 3.76, "oxygen_bond_angstrom": 2.196, "share_of_its_oxygens_on_Si": 0.48, "share_of_its_oxygens_on_Hf": 0.52}}, "Si_O_Si_bridges": 40, "oxygens_on_one_Si": 16, "O_O_bonds": 0}, "structure_from_the_learned_potentials": {"cell_angstrom": [10.5, 10.5, 30.0], "elements": "O O Si O O O O O O O Si O O O Si Si O O Si Si O O Si Si O O Si O Si Si O Si Si Si Si Si O Si Si O Si O Si O O O O O Si O O O O O O Si O O O O O O O Si O O Si O O O O O O Hf Hf Hf O O O Hf O O O O O Hf O O O Hf Hf Hf O O O Hf O O O O O Hf O O O O O O O Hf O O O O Hf O Hf O O Hf Hf O O O Hf O O O O O Hf O Hf Hf Hf Hf O Hf O O O Hf O Hf O O Bi Bi O O O Bi Bi Bi O Bi O O Bi O Bi O O O", "tags": "10100010110100101111011010000011100011111111101011110000100000100001011122112221211122111112122221211212212122121111121221112222222111121112222111111111111111111111", "positions_angstrom": [[8.541, 8.82, 10.265], [10.096, 2.97, 6.285], [2.117, 0.215, 11.379], [10.276, 7.886, 8.408], [8.275, 9.634, 7.765], [0.673, 5.413, 7.526], [8.453, 5.184, 10.458], [6.567, 9.819, 5.62], [1.304, 6.187, 9.948], [1.08, 1.154, 12.205], [7.968, 6.648, 6.634], [7.088, 1.944, 18.534], [10.433, 0.871, 7.829], [6.603, 4.826, 8.626], [5.217, 7.796, 10.895], [10.237, 1.318, 6.275], [3.329, 1.229, 10.961], [10.347, 9.739, 13.598], [8.163, 1.805, 12.367], [1.587, 4.913, 10.946], [8.426, 7.992, 5.778], [3.121, 9.985, 15.774], [5.806, 2.074, 17.508], [3.906, 7.888, 8.184], [1.942, 5.475, 12.434], [9.047, 0.356, 5.65], [1.273, 0.52, 8.66], [5.052, 3.951, 6.804], [8.095, 9.594, 6.152], [8.754, 8.41, 8.716], [6.025, 4.447, 11.154], [1.779, 5.714, 14.079], [3.104, 2.449, 9.882], [2.573, 0.771, 6.12], [4.541, 2.48, 7.255], [5.128, 10.182, 6.285], [2.399, 9.367, 12.204], [0.226, 0.807, 13.538], [7.62, 9.227, 11.594], [6.019, 9.142, 11.33], [6.862, 5.348, 10.131], [4.576, 6.956, 12.12], [1.787, 0.342, 16.098], [2.842, 3.939, 10.525], [0.243, 4.051, 11.055], [2.347, 10.496, 7.556], [6.993, 2.52, 13.198], [4.578, 6.407, 8.035], [9.34, 3.834, 10.283], [9.413, 1.762, 13.473], [6.401, 6.881, 10.273], [8.628, 2.574, 10.996], [7.896, 7.128, 8.203], [5.435, 1.147, 6.967], [3.135, 2.264, 6.459], [9.962, 4.317, 7.247], [7.916, 0.278, 11.912], [4.354, 2.448, 8.862], [2.32, 7.533, 7.945], [6.473, 6.124, 6.277], [8.878, 5.3, 6.524], [1.109, 0.936, 5.44], [4.151, 8.276, 9.745], [0.96, 6.769, 8.42], [9.624, 3.639, 8.694], [4.681, 8.892, 7.17], [5.628, 5.337, 7.427], [1.746, 2.032, 9.112], [3.78, 10.468, 5.361], [0.912, 4.609, 14.845], [1.097, 1.182, 14.857], [1.286, 10.165, 10.021], [5.831, 5.767, 22.628], [7.086, 2.265, 24.21], [8.578, 4.163, 18.87], [5.959, 2.29, 20.516], [8.554, 5.769, 22.815], [5.832, 2.265, 22.628], [5.794, 0.516, 24.585], [3.283, 7.485, 19.339], [5.792, 7.522, 24.584], [2.881, 4.481, 17.315], [5.906, 8.202, 15.623], [1.195, 7.55, 18.987], [0.539, 4.017, 24.576], [9.67, 7.517, 23.103], [4.713, 8.987, 18.79], [9.651, 9.274, 19.029], [4.665, 4.013, 20.968], [4.69, 9.252, 16.732], [8.528, 0.456, 19.348], [7.088, 9.264, 24.21], [7.143, 0.567, 20.767], [3.306, 2.268, 22.824], [5.835, 9.262, 22.626], [9.669, 4.017, 23.102], [0.54, 0.516, 24.577], [7.148, 7.519, 20.606], [8.556, 9.266, 22.816], [2.59, 9.144, 20.303], [5.394, 0.617, 16.994], [4.418, 7.52, 23.114], [4.582, 5.745, 18.942], [8.236, 7.515, 24.633], [2.981, 4.017, 24.636], [4.66, 7.489, 20.956], [5.793, 4.019, 24.585], [2.486, 5.784, 20.333], [8.234, 4.017, 24.628], [1.831, 9.266, 24.21], [9.914, 4.076, 20.977], [0.539, 7.517, 24.577], [1.013, 7.173, 14.175], [9.514, 2.25, 19.059], [6.019, 5.755, 20.408], [8.902, 7.664, 16.922], [0.543, 2.299, 20.422], [0.582, 5.761, 22.62], [7.159, 3.927, 20.424], [1.832, 5.765, 24.208], [7.088, 5.767, 24.209], [9.958, 7.497, 20.966], [4.668, 0.542, 20.893], [3.45, 7.515, 17.195], [9.669, 0.518, 23.104], [3.304, 9.27, 22.824], [2.98, 0.518, 24.639], [3.305, 5.769, 22.822], [0.579, 2.265, 22.622], [8.235, 0.516, 24.631], [4.42, 0.518, 23.115], [9.796, 0.495, 21.034], [8.422, 7.575, 18.964], [0.604, 9.249, 20.437], [5.961, 9.245, 20.449], [4.421, 4.019, 23.113], [2.148, 1.574, 17.105], [3.204, 4.125, 19.369], [2.591, 2.397, 20.277], [0.581, 9.262, 22.622], [8.552, 2.266, 22.816], [1.833, 2.266, 24.208], [2.978, 7.517, 24.637], [0.496, 5.773, 20.416], [1.086, 0.532, 19.508], [6.002, 3.168, 16.327], [0.945, 3.488, 16.757], [7.665, 7.418, 14.806], [8.054, 8.232, 12.794], [4.758, 2.63, 18.693], [3.294, 5.808, 14.653], [4.439, 5.705, 16.513], [4.923, 4.998, 12.816], [0.594, 8.224, 12.387], [0.688, 9.818, 16.717], [3.162, 0.593, 19.162], [1.091, 3.985, 19.119], [7.231, 9.368, 18.823], [7.669, 3.634, 15.032], [9.674, 5.855, 18.912], [0.564, 7.745, 16.811], [7.21, 5.811, 18.699], [6.579, 5.48, 14.321], [8.905, 3.948, 16.94]]}, "structure_after_r2SCAN": {"cell_angstrom": [10.5, 10.5, 30.0], "elements": "O O Si O O O O O O O Si O O O Si Si O O Si Si O O Si Si O O Si O Si Si O Si Si Si Si Si O Si Si O Si O Si O O O O O Si O O O O O O Si O O O O O O O Si O O Si O O O O O O Hf Hf Hf O O O Hf O O O O O Hf O O O Hf Hf Hf O O O Hf O O O O O Hf O O O O O O O Hf O O O O Hf O Hf O O Hf Hf O O O Hf O O O O O Hf O Hf Hf Hf Hf O Hf O O O Hf O Hf O O Bi Bi O O O Bi Bi Bi O Bi O O Bi O Bi O O O", "tags": "10100010110100101111011010000011100011111111101011110000100000100001011122112221211122111112122221211212212122121111121221112222222111121112222111111111111111111111", "positions_angstrom": [[8.519, 8.837, 10.256], [10.096, 2.97, 6.285], [2.095, 0.281, 11.365], [10.276, 7.886, 8.408], [8.275, 9.634, 7.765], [0.673, 5.413, 7.526], [8.45, 5.231, 10.437], [6.567, 9.819, 5.62], [1.266, 6.198, 9.938], [0.971, 1.224, 12.061], [7.968, 6.648, 6.634], [7.02, 2.233, 18.346], [10.433, 0.871, 7.829], [6.603, 4.826, 8.626], [5.196, 7.808, 10.886], [10.237, 1.318, 6.275], [3.318, 1.288, 10.982], [10.312, 9.879, 13.591], [8.054, 1.862, 12.299], [1.554, 4.927, 10.923], [8.426, 7.992, 5.778], [3.12, 10.279, 15.578], [5.738, 2.359, 17.324], [3.906, 7.888, 8.184], [1.927, 5.527, 12.376], [9.047, 0.356, 5.65], [1.273, 0.52, 8.66], [5.052, 3.951, 6.804], [8.095, 9.594, 6.152], [8.754, 8.41, 8.716], [6.017, 4.481, 11.148], [1.755, 5.872, 13.981], [3.097, 2.474, 9.871], [2.573, 0.771, 6.12], [4.541, 2.48, 7.255], [5.128, 10.182, 6.285], [2.356, 9.47, 12.241], [0.148, 0.952, 13.431], [7.595, 9.271, 11.574], [5.995, 9.14, 11.359], [6.852, 5.374, 10.125], [4.521, 6.957, 12.074], [1.799, 0.647, 15.919], [2.816, 3.97, 10.486], [0.214, 4.058, 11.054], [2.347, 10.496, 7.556], [6.869, 2.558, 13.117], [4.578, 6.407, 8.035], [9.313, 3.863, 10.269], [9.319, 1.874, 13.38], [6.386, 6.908, 10.257], [8.536, 2.628, 10.938], [7.896, 7.128, 8.203], [5.435, 1.147, 6.967], [3.135, 2.264, 6.459], [9.962, 4.317, 7.247], [7.862, 0.327, 11.852], [4.354, 2.448, 8.862], [2.32, 7.533, 7.945], [6.473, 6.124, 6.277], [8.878, 5.3, 6.524], [1.109, 0.936, 5.44], [4.146, 8.305, 9.732], [0.96, 6.769, 8.42], [9.624, 3.639, 8.694], [4.681, 8.892, 7.17], [5.628, 5.337, 7.427], [1.746, 2.033, 9.102], [3.78, 10.468, 5.361], [0.856, 4.805, 14.755], [1.057, 1.436, 14.685], [1.314, 10.156, 10.007], [5.777, 6.119, 22.436], [7.032, 2.617, 24.018], [8.518, 4.528, 18.695], [5.912, 2.624, 20.329], [8.5, 6.121, 22.623], [5.778, 2.618, 22.436], [5.74, 0.868, 24.393], [3.232, 7.816, 19.149], [5.738, 7.874, 24.392], [2.827, 4.765, 17.162], [5.913, 8.413, 15.498], [1.142, 7.894, 18.803], [0.485, 4.37, 24.384], [9.616, 7.869, 22.911], [4.674, 9.29, 18.594], [9.605, 9.633, 18.84], [4.604, 4.351, 20.781], [4.674, 9.522, 16.539], [8.471, 0.805, 19.158], [7.034, 9.616, 24.018], [7.099, 0.914, 20.594], [3.252, 2.62, 22.632], [5.78, 9.614, 22.434], [9.614, 4.369, 22.91], [0.486, 0.869, 24.385], [7.089, 7.869, 20.446], [8.502, 9.618, 22.624], [2.53, 9.481, 20.114], [5.348, 0.894, 16.816], [4.364, 7.872, 22.922], [4.529, 6.071, 18.764], [8.181, 7.868, 24.441], [2.926, 4.37, 24.444], [4.596, 7.834, 20.766], [5.738, 4.372, 24.393], [2.426, 6.128, 20.148], [8.179, 4.369, 24.436], [1.777, 9.618, 24.018], [9.838, 4.427, 20.782], [0.484, 7.869, 24.385], [0.996, 7.325, 14.055], [9.463, 2.599, 18.854], [5.964, 6.101, 20.232], [8.868, 8.042, 16.764], [0.478, 2.64, 20.242], [0.528, 6.113, 22.428], [7.086, 4.264, 20.22], [1.778, 6.117, 24.016], [7.033, 6.119, 24.017], [9.883, 7.849, 20.758], [4.612, 0.884, 20.702], [3.403, 7.811, 17.004], [9.615, 0.87, 22.912], [3.25, 9.622, 22.632], [2.926, 0.87, 24.447], [3.25, 6.121, 22.63], [0.525, 2.617, 22.43], [8.181, 0.868, 24.439], [4.366, 0.87, 22.923], [9.748, 0.853, 20.839], [8.384, 7.928, 18.828], [0.547, 9.609, 20.247], [5.909, 9.585, 20.264], [4.366, 4.372, 22.921], [2.182, 1.915, 16.874], [3.151, 4.454, 19.204], [2.53, 2.719, 20.094], [0.527, 9.615, 22.43], [8.498, 2.618, 22.624], [1.779, 2.619, 24.016], [2.924, 7.87, 24.445], [0.44, 6.117, 20.228], [1.033, 0.884, 19.3], [5.94, 3.423, 16.126], [0.894, 3.74, 16.641], [7.652, 7.525, 14.774], [8.095, 8.313, 12.782], [4.706, 2.957, 18.501], [3.269, 5.969, 14.54], [4.416, 5.981, 16.375], [4.846, 5.0, 12.773], [0.51, 8.386, 12.318], [0.725, 10.149, 16.618], [3.112, 0.912, 18.987], [1.037, 4.329, 18.971], [7.182, 9.702, 18.658], [7.628, 3.794, 14.851], [9.634, 6.202, 18.707], [0.536, 8.078, 16.651], [7.158, 6.184, 18.537], [6.481, 5.579, 14.196], [8.742, 4.311, 16.767]]}, "run_times": ["melt and quench of 2 cells with the learned potential PET-MAD, 64 runs (164 atoms): 2,056 to 6,137 s each on 4 vCPUs (AMD EPYC, Intel Xeon).", "r²SCAN relaxation, 128 runs (164 atoms): 102 to 1,683 s each on 16 vCPUs (AMD EPYC, Intel Xeon).", "HSE06 single point, 4 runs (164 atoms): 392 to 1,036 s each on 16 vCPUs (AMD EPYC, Intel Xeon)."]}